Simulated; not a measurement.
{"formula": "BaSrPdF6", "space_group": "Aea2", "property": "electronic permittivity and Born charges", "method": {"name": "HSE06 perturbation theory, with the ions held, on the structure from r²SCAN", "program": "dft", "known_error": "In our tests of HSE06 on 19 crystals without moments, the electronic permittivity was typically 2% from the measured one, and at worst 35% too low."}, "notes": ["The indices and the reflectance, at normal incidence, hold well below the gap and above the vibrations, and the polarisability is by Clausius and Mossotti's relation. A single permittivity is a mean over directions, and the single index and the reflectance follow from the mean electronic permittivity. The principal indices are listed lowest first, and the birefringence is their spread.", "Tensors have x along a and y in the plane of a and b, and a Born tensor is that of the atom at its site's listed position, with a row for each direction of the field. An element's sites are numbered in the structure's order.", "The structure's stability wasn't tested in HSE06.", "The remaining notes are on the crystal's structure and ground state.", "In our tests on compounds of Rh, Ir, Pd, Pt or Au with oxygen or a halogen, the gap in r²SCAN was typically 30 to 50% narrower than HSE06's, which may itself be too wide."], "structure": {"cell": {"a": 5.979, "b": 5.985, "c": 16.951}, "sites": [["Ba", "4a", 0, 0, 0], ["Sr", "4a", 0, 0, 0.3238], ["Pd", "4a", 0, 0, 0.6678], ["F", "8b", 0.1621, 0.1617, 0.5837], ["F", "8b", 0.165, 0.1646, 0.751], ["F", "8b", 0.2479, 0.2572, 0.4066]], "relaxed_in": "r²SCAN", "starting_structure": "a calculated one from the Materials Project"}, "values": {"electronic_permittivity": 2.35, "refractive_index": 1.53, "principal_refractive_indices": [1.521, 1.521, 1.552], "birefringence": 0.031, "reflectance_below_the_gap": 0.044, "electronic_polarisability_Å3_per_formula_unit": 11.2, "electronic_permittivity_tensor": [[2.31, 0, 0], [0, 2.31, 0], [0, 0, 2.41]], "born_charges_e": [{"site": "Ba", "mean": 2.68, "tensor": [[2.65, 0.07, 0], [-0.14, 2.65, 0], [0, 0, 2.73]]}, {"site": "Sr", "mean": 2.54, "tensor": [[2.53, 0.11, 0], [-0.14, 2.53, 0], [0, 0, 2.55]]}, {"site": "Pd", "mean": 1.77, "tensor": [[1.5, 0.84, 0], [0.84, 1.5, 0], [0, 0, 2.31]]}, {"site": "F1", "mean": -1.12, "tensor": [[-1.06, -0.09, 0.45], [-0.1, -1.06, 0.44], [0.42, 0.41, -1.23]]}, {"site": "F2", "mean": -1.08, "tensor": [[-1.03, -0.14, -0.39], [-0.14, -1.03, -0.39], [-0.39, -0.39, -1.17]]}, {"site": "F3", "mean": -1.3, "tensor": [[-1.25, 0.06, 0.07], [0.06, -1.25, -0.03], [0.04, -0.02, -1.39]]}]}, "ground_state": {"method": "r²SCAN", "program": "dft", "energy_above_hull_meV_per_atom": 14, "magnetic_order": "none"}, "run_times": {"this_property": ["HSE06 single point (18 atoms, 3×3×3 k-mesh): 38 s on 16 vCPUs (Intel Xeon).", "HSE06 DFPT permittivity and Born charges with their ground state (18 atoms, 3×3×3 k-mesh, further k-points of its own for the field's response): 89 s on 32 vCPUs (Intel Xeon).", "Together these used 58 vCPU-minutes."]}}